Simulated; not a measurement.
{"material": "amorphous Si₆₂C₃₈ at 2.280 g/cm³", "family": "covalent amorphous films", "design": {"base": "C", "second": "Si", "second_percent": 62, "third": null, "third_percent": 0, "fourth": null, "fourth_percent": 0, "packing": 91}, "nominal_atomic_percent": {"C": 38.0, "Si": 62.0}, "method": "One cell of this glass, which learned potentials quenched from the melt and DFT then relaxed. One cell's values scatter about the glass's. Springs hindered gas molecules from forming while it was hot, and where there is Si they also hinder any O from bonding to C or H. The density is an input. So fast a quench leaves far more dangling bonds than a real film has, and the composition may really crystallise or unmix. VASP then calculated the cells in r²SCAN+rVV10 at one k-point, without spin. A cell counts as relaxed if no force is over 0.15 eV/Å. A learned potential proposes how the ions follow a strain or a field, and directions in which it slides are pinned. That can leave one cell's modulus a fifth too high. The moduli are Voigt's averages, an upper bound. Neighbours are counted within 0.4 Å of the sum of their covalent radii but not across four-membered rings, and their means are over the atoms other than hydrogen. The mean bond length averages each kind of bond's median, and leaves out bonds to hydrogen. The formation energy is from the elements' crystals and molecules, whose runs had their own cutoff and k-meshes, with no correction. The electrons' responses are plain r²SCAN's. The spectrum is of independent electrons on a finer mesh, with the empty bands raised by HSE06's shift. The index is at 633 nm, from ε∞ in a finite field, with that spectrum's dispersion. A defect's absorption can pull a cell's index below √ε∞.", "check_against_measurements": {"summary": "Against measurements on deposited films, at their measured densities, this method's mean error, and its root-mean-square error in a change, were: Young's modulus 15% high and 31% (9 cases, and 4 with no value); index 31% high and 76% (10 cases, and 7 with no value); dielectric constant κ 4% low and 23% (13 cases, and 1 with no value). Over amorphous materials of all sorts, they were 1% high and 2% for 50 bond lengths, and 1% high and 13% for 53 coordination numbers. The index did no better than predicting no change. No formation energy or thermal conductivity was compared.", "properties": {"Young's modulus": {"bar": "missed, with an error in a change of 31%, against a bar of 22% and 143% for predicting no change", "least_change_taken_as_resolved": "37%"}, "dielectric constant κ": {"bar": "missed, with an error in a change of 23%, against a bar of 15% and 40% for predicting no change", "least_change_taken_as_resolved": "27%"}, "mean bond length": {"bar": "missed, with an error in a change of 2.7% among films, against a bar of 2% and 22% for predicting no change", "least_change_taken_as_resolved": "4%"}, "mean coordination number": {"bar": "missed, with an error in a change of 13% (15% among films), against a bar of 10% and 69% for predicting no change", "least_change_taken_as_resolved": "17%"}}, "failed": {"refractive index": "an error in a change of 76%, against a bar of 3.5% and 18% for predicting no change"}}, "atoms_in_the_cell": {"C": 38, "Si": 62}, "density_g_per_cm3": 2.28, "youngs_modulus_gpa": 149.16, "mean_coordination": 3.88, "mean_bond_length_angstrom": 2.031, "formation_energy_ev_per_atom": 0.296, "pressure_gpa": -7.424, "bulk_modulus_gpa": 67.192, "shear_modulus_gpa": 65.999, "failures": [], "structure_from_the_learned_potential": {"cubic_cell_side_angstrom": 11.698, "positions_angstrom": {"C": [[1.323, 3.673, 8.475], [6.168, 2.776, 8.594], [0.795, 9.448, 2.232], [11.273, 11.291, 6.277], [6.385, 8.241, 8.045], [3.682, 9.438, 9.075], [9.936, 4.201, 7.174], [10.406, 11.086, 9.317], [0.011, 8.382, 10.977], [11.307, 8.396, 5.078], [6.196, 11.376, 8.144], [3.848, 4.01, 10.192], [5.128, 6.925, 10.476], [10.045, 5.356, 4.341], [4.521, 0.75, 10.48], [10.652, 2.522, 9.725], [0.186, 8.635, 8.062], [9.151, 8.236, 9.411], [7.37, 4.405, 6.223], [11.368, 6.658, 2.06], [8.718, 1.494, 7.315], [2.387, 6.535, 9.354], [2.126, 10.797, 11.66], [2.774, 7.921, 0.234], [1.656, 0.25, 8.59], [9.367, 8.382, 2.879], [0.891, 4.328, 11.535], [7.904, 0.511, 9.995], [7.652, 7.352, 0.308], [0.568, 6.1, 6.356], [7.628, 5.654, 9.13], [9.176, 10.12, 0.17], [9.241, 7.021, 6.894], [4.965, 5.51, 7.785], [6.119, 9.788, 10.809], [8.535, 10.056, 6.857], [9.711, 5.683, 11.403], [11.265, 5.945, 9.136]], "Si": [[8.528, 6.758, 10.391], [9.06, 4.099, 5.375], [10.154, 9.532, 10.327], [7.448, 3.798, 9.639], [3.368, 8.693, 7.164], [6.557, 3.915, 0.213], [8.205, 11.511, 8.141], [9.691, 2.164, 4.038], [7.072, 10.098, 5.532], [2.117, 4.717, 9.949], [1.087, 0.209, 5.185], [5.991, 8.09, 11.668], [4.726, 5.286, 11.361], [3.303, 6.41, 7.664], [9.61, 6.383, 2.82], [11.685, 4.863, 7.696], [2.71, 0.757, 6.934], [10.73, 7.177, 0.384], [3.494, 7.783, 10.216], [8.241, 5.613, 0.997], [10.237, 1.214, 6.166], [2.257, 5.325, 5.879], [8.223, 8.472, 7.761], [0.808, 2.047, 9.339], [5.295, 11.302, 0.11], [9.386, 2.895, 8.417], [5.67, 8.252, 6.286], [8.513, 5.413, 7.492], [0.945, 8.035, 6.462], [6.998, 2.482, 6.913], [3.873, 2.408, 11.189], [1.494, 2.459, 11.627], [10.379, 7.4, 8.332], [8.738, 9.936, 3.788], [3.08, 6.308, 1.237], [4.169, 8.36, 1.53], [8.982, 0.351, 2.687], [0.756, 7.434, 9.494], [10.608, 6.686, 5.573], [3.451, 10.632, 1.452], [4.59, 3.795, 8.462], [9.787, 0.889, 10.317], [7.579, 10.886, 11.251], [10.94, 4.586, 10.544], [1.338, 9.104, 0.447], [1.521, 11.001, 2.905], [5.558, 0.279, 6.492], [2.615, 3.213, 7.158], [10.18, 11.682, 0.753], [6.022, 6.586, 8.895], [8.975, 8.495, 1.052], [10.148, 9.917, 5.66], [5.857, 5.619, 6.145], [11.299, 4.001, 3.602], [0.062, 10.747, 8.128], [0.378, 2.494, 5.317], [2.908, 11.129, 9.896], [5.602, 9.747, 8.974], [0.893, 5.252, 1.701], [6.109, 1.054, 9.402], [0.887, 0.335, 0.858], [11.364, 8.351, 3.107]]}}, "structure_relaxed_by_dft": {"cubic_cell_side_angstrom": 11.698, "positions_angstrom": {"C": [[1.3, 3.7, 8.495], [6.173, 2.769, 8.597], [0.788, 9.437, 2.233], [11.279, 11.284, 6.271], [6.386, 8.25, 8.032], [3.677, 9.435, 9.058], [9.937, 4.2, 7.168], [10.28, 11.103, 9.256], [0.007, 8.387, 10.971], [11.305, 8.397, 5.066], [6.209, 11.352, 8.15], [3.846, 4.015, 10.181], [5.115, 6.93, 10.452], [10.061, 5.348, 4.339], [4.508, 0.74, 10.461], [10.64, 2.546, 9.758], [0.169, 8.637, 8.056], [9.128, 8.238, 9.402], [7.361, 4.394, 6.226], [11.345, 6.651, 2.067], [8.756, 1.488, 7.336], [2.377, 6.543, 9.357], [2.119, 10.796, 11.657], [2.793, 7.938, 0.23], [1.618, 0.263, 8.603], [9.348, 8.349, 2.883], [0.895, 4.344, 11.533], [7.884, 0.542, 10.016], [7.631, 7.351, 0.297], [0.59, 6.094, 6.333], [7.616, 5.652, 9.127], [9.164, 10.121, 0.179], [9.24, 7.019, 6.879], [4.958, 5.516, 7.771], [6.105, 9.797, 10.8], [8.566, 10.052, 6.847], [9.695, 5.688, 11.405], [11.248, 5.952, 9.134]], "Si": [[8.512, 6.761, 10.377], [9.078, 4.109, 5.394], [10.121, 9.525, 10.324], [7.423, 3.809, 9.66], [3.353, 8.693, 7.15], [6.568, 3.93, 0.245], [8.379, 11.483, 8.22], [9.76, 2.194, 4.049], [7.072, 10.09, 5.552], [2.105, 4.738, 9.959], [1.1, 0.168, 5.186], [5.97, 8.093, 11.666], [4.731, 5.297, 11.354], [3.283, 6.399, 7.675], [9.577, 6.363, 2.822], [11.684, 4.884, 7.695], [2.677, 0.762, 6.947], [10.728, 7.181, 0.378], [3.487, 7.796, 10.201], [8.215, 5.618, 0.978], [10.294, 1.237, 6.207], [2.329, 5.313, 5.869], [8.219, 8.476, 7.744], [0.789, 2.068, 9.342], [5.3, 11.3, 0.123], [9.39, 2.906, 8.43], [5.637, 8.228, 6.283], [8.501, 5.423, 7.49], [0.946, 8.048, 6.456], [7.017, 2.452, 6.918], [3.805, 2.38, 11.109], [1.499, 2.46, 11.617], [10.355, 7.4, 8.331], [8.702, 9.881, 3.796], [3.086, 6.323, 1.225], [4.194, 8.348, 1.562], [9.115, 0.3, 2.771], [0.745, 7.435, 9.477], [10.621, 6.681, 5.557], [3.46, 10.631, 1.468], [4.609, 3.806, 8.456], [9.753, 0.933, 10.361], [7.561, 10.892, 11.255], [10.924, 4.596, 10.546], [1.333, 9.104, 0.448], [1.52, 10.985, 2.904], [5.642, 0.265, 6.497], [2.598, 3.227, 7.175], [10.208, 11.652, 0.757], [6.018, 6.6, 8.87], [8.957, 8.479, 1.048], [10.156, 9.906, 5.655], [5.793, 5.596, 6.102], [11.373, 4.018, 3.625], [0.041, 10.749, 8.122], [0.458, 2.478, 5.346], [2.899, 11.128, 9.892], [5.611, 9.745, 8.971], [0.896, 5.289, 1.648], [6.11, 1.047, 9.393], [0.901, 0.347, 0.876], [11.357, 8.34, 3.096]]}}, "run_times": ["melt and quenches on learned NEPs in LAMMPS, and an anneal on PET-MAD-S 1.6, 6 runs (100 atoms): 2,130 to 2,185 s each on 4 vCPUs (Intel Xeon).", "r²SCAN+rVV10 relaxation in VASP, 5 runs (100 atoms): 602 to 1,737 s each on 16 vCPUs (AMD EPYC, Intel Xeon).", "r²SCAN response to a field in VASP, 3 runs (100 atoms): 930 to 2,329 s each on 16 vCPUs (Intel Xeon).", "r²SCAN+rVV10 force constants in VASP, 3 runs (100 atoms): 767 to 1,432 s each on 16 vCPUs (AMD EPYC).", "r²SCAN+rVV10 elastic constants in VASP, 5 runs (100 atoms): 907 to 1,613 s each on 16 vCPUs (AMD EPYC, Intel Xeon).", "HSE06 levels in VASP, 3 runs (100 atoms): 103 to 166 s each on 16 vCPUs (AMD EPYC, Intel Xeon).", "r²SCAN optical spectrum in VASP, 3 runs (100 atoms): 362 to 974 s each on 16 vCPUs (AMD EPYC, Intel Xeon).", "r²SCAN response to a field in VASP (again, by damped steps, as the Born charges had missed their sum rule) (100 atoms): 14,800 s on 16 vCPUs (AMD EPYC)."]}